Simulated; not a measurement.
{"formula": "LiTa3O8", "space_group": "C2/c", "property": "quasiparticle band gap", "method": {"name": "G₀W₀ from r²SCAN, without phonons or spin–orbit coupling, but for the values that name the coupling", "program": "dft", "known_error": "In our tests on 47 oxides of early transition metals, G₀W₀ from r²SCAN was nearly always too wide: by 0.3 eV on average against ten band gaps, and by 1.2 against 37 edges of absorption. With Ti, V or Cr that is probably partly because our basis is incomplete."}, "notes": ["For the gap with spin–orbit coupling, each band edge is moved as the coupling moves it in r²SCAN.", "Excitons absorb light below this gap: by some tens of meV in a covalent semiconductor, by up to several tenths of an eV in an oxide, and by 1 to 4 eV where molecular ions or separate groups, such as NO₂⁻ or VO₄³⁻, hold them.", "The DFT code gives the quasiparticle levels, and our own scripts extrapolate them in plane waves and k-points and interpolate them onto a denser mesh of k-points.", "Coordinates of k are in the reciprocal axes of the conventional cell."], "values": {"band_gap_eV": 5.34, "gap_type": "indirect", "valence_top_at": "Γ", "conduction_bottom_at": "near k = (0.08, 0, −0.3)", "least_direct_gap_eV": 5.45, "least_direct_gap_at": "near k = (0.01, 0, −0.18)", "numerical_error_eV": 0.08, "quasiparticle_weight_at_valence_top": 0.76, "quasiparticle_weight_at_conduction_bottom": 0.81, "gap_between_the_same_states_in_r²SCAN_eV": 3.93, "gap_between_the_same_states_with_bare_exchange_eV": 14.1, "band_gap_with_spin_orbit_eV": 5.31, "least_direct_gap_with_spin_orbit_eV": 5.42}, "structure": {"cell": {"a": 9.429, "b": 11.565, "c": 5.045, "beta": 90.95}, "sites": [["Li", "4e", 0, 0.1571, 0.25], ["Ta", "4e", 0, 0.6692, 0.25], ["Ta", "8f", 0.2406, 0.0868, 0.7463], ["O", "8f", 0.1167, 0.197, 0.6048], ["O", "8f", 0.1166, 0.3219, 0.0754], ["O", "8f", 0.1325, 0.4365, 0.5817], ["O", "8f", 0.1461, 0.0491, 0.0639]], "relaxed_in": "r²SCAN", "starting_structure": "a calculated one from the Materials Project"}, "ground_state": {"method": "r²SCAN", "program": "dft", "energy_above_hull_meV_per_atom": 0, "band_gap_eV": 3.93, "band_gap_with_spin_orbit_eV": 3.9, "magnetic_order": "none"}, "notes_on_the_results": {"notes": ["On 24 k-points, with the screening and the empty bands cut off at 100 eV, G₀W₀'s gap is an unconverged 5.04 eV. Extrapolating the mesh, from 12 and 24 points, changes that by −0.01 eV. Extrapolating the basis, by runs with harder PAW files and cutoffs of up to 260 eV on a coarser mesh, and by a remainder that is fitted to higher cutoffs in small cells, changes it by +0.31 eV. An edge lies between the mesh's points, where the correction is interpolated. The numerical error is about ±0.08 eV, mostly from the basis."]}, "run_times": {"this_property": ["G₀W₀@r²SCAN quasiparticle energies with their ground state, 4 runs (24 atoms): from 12 s (2 k-points, 715 bands, 100 eV screening cutoff) to 57 s (2 k-points, 804 bands, 105 eV screening cutoff) on 4 vCPUs (Intel Xeon), summing to 2.9 min.", "G₀W₀@r²SCAN quasiparticle energies with their ground state, 2 runs (24 atoms): 28 s (24 k-points, 715 bands, 100 eV screening cutoff) and 61 s (2 k-points, 2,750 bands, 260 eV screening cutoff) on 16 vCPUs.", "r²SCAN single point with band energies, 2 runs (24 atoms, 36 k-points): 12 s (bands at 1 k-point) and 32 s (bands at 7 k-points) on 4 vCPUs.", "r²SCAN+SOC single point with band energies (24 atoms, 36 k-points, with a search for the band edges over many further k-points): 4 s on one H100 GPU.", "Together these used 38 vCPU-minutes and 4 s of an H100."]}}